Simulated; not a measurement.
{"material": "amorphous SiO₂/largely crystalline HfO₂ with an oxide layer of 50% Mg and 50% W, at 3.6×10¹⁴ cations/cm²", "family": "thinner and thicker dipole layers between amorphous silica and largely crystalline hafnia", "design": {"dopant": "Mg", "codopant": "W", "share": 50, "cations": 4}, "added_cations_1e14_per_cm2": {"Mg": 1.81, "W": 1.81}, "method": "Learned potentials made this structure. NEP89 quenched the two films, and PET-MAD relaxed them, and then, with every mass set to 25 u, melted the middle of the stack at 5000 K, held it at 3200 K for 4.5 ps, cooled it to 1400 K in 9 ps and then to 100 K, and relaxed it. r²SCAN at 500 eV (PAW, Γ point, dipole correction) then relaxed it for up to 12 steps, towards 0.12 eV/Å. Atoms tagged 0 stayed where the potentials put them, and those tagged 2 moved as one body. The undoped stacks' and crystalline oxides' values were calculated beforehand in the DFT code, with the same PAW files. A threshold shift is the vacuum step of a blank, which is the same stack with a layer of HfO₂, less this stack's. The blank's layer has as many cations as this one. What HSE06 adds to the blank is taken from a blank with eight. No cell was tested for whether bonds still join the silica to the hafnia.", "check_against_measurements": "At this dose the method failed its check. With La, Al and Y, mean shifts from the blank were 0.165 V off, where predicting no shift gives 0.166, though the three came out in the measured order. From the stack with no layer, which wasn't the check's zero, they were 0.05 V off. The measured values were interpolated or scaled from other doses, and the other elements and quantities are unchecked at this one. Measured with Mg alone, in other stacks: −0.2 V (Ritzenthaler et al., ICICDT 2015) and −0.5 V (Sato et al., VLSI Symposium 2008), both at unknown doses. No measured shift was compared for W.", "limits": "There is no silicon channel, gate metal or fixed charge, and the layer was put at the interface by hand. The potentials have no explicit long-range electrostatics. PET-MAD's energies favour large dipoles more than r²SCAN's do, so it probably exaggerates differences between layers. The slab's free faces can set its gap. The melt's height is fixed by an assumed volume for each oxide, which the added thickness mostly repeats.", "note": "This is one small glass. Its step scatters from glass to glass by 0.6 to 1.2 V, depending on the layer, so only the mean of many is a prediction. A state's shares are as the DFT code divides it among the atoms, and another division would give other shares.", "zero_of_the_shifts": "The blank only adds HfO₂ to HfO₂, which should shift nothing, yet its vacuum step lies 0.21 ± 0.05 V from that of the stack with no layer, for an unknown cause. So the zero of these shifts is unsure by about that much, and those from the blank were mostly more negative than the measured ones.", "threshold_shift_of_all_cells_V": {"mean": -0.209, "standard_error": 0.069, "cells": 128, "mean_from_the_stack_with_no_layer": 0.004}, "r2SCAN": {"vacuum_step_hafnia_less_silica_eV": -2.337, "slab_gap_eV": 3.159, "highest_filled_state_shares": {"Si": 0.03, "O": 0.94, "Hf": 0.02, "W": 0.0, "Mg": 0.0}, "lowest_empty_state_shares": {"Si": 0.02, "O": 0.39, "Hf": 0.03, "W": 0.56, "Mg": 0.0}, "threshold_shift_V": 1.156, "largest_force_left_eV_per_angstrom": 2.249, "dopants": {"Mg": {"effective_coordination_number": 4.16, "oxygen_bond_angstrom": 1.985, "share_of_its_oxygens_on_Si": 0.0, "share_of_its_oxygens_on_Hf": 0.89}, "W": {"effective_coordination_number": 4.7, "oxygen_bond_angstrom": 1.85, "share_of_its_oxygens_on_Si": 0.4, "share_of_its_oxygens_on_Hf": 0.6}}, "Si_O_Si_bridges": 44, "oxygens_on_one_Si": 8, "O_O_bonds": 0}, "structure_from_the_learned_potentials": {"cell_angstrom": [10.5, 10.5, 28.0], "elements": "Si O O O O O O O O O Si Si O Si O O O O O Si O O Si Si Si O O Si O O O O O Si Si Si Si O O O Si O Si O O Si O Si O O O O O O O Si Si O O Si O Si Si O O Si O O O O O Si Hf Hf O Hf Hf O O O Hf O Hf O O O O O O O O O O O Hf Hf O O O O O O O O O O O Hf O O O Hf O Hf Hf O Hf O O Hf O Hf Hf O O Hf O O Hf O O Hf Hf O Hf O O O Hf O Hf O O Hf O O O W O O Mg O O Mg O W", "tags": "010010000000111110100001100110100011110101010110101010110010011000011110111212122212222222211122112221121221121212111212122211122111212111121221111111111111", "positions_angstrom": [[1.001, 0.464, 6.265], [0.251, 8.715, 9.899], [0.733, 9.462, 5.638], [10.414, 1.648, 5.924], [2.995, 7.986, 13.62], [9.079, 9.995, 8.602], [3.467, 5.588, 7.477], [7.79, 6.24, 5.277], [2.524, 7.428, 5.652], [0.857, 7.606, 7.59], [3.625, 1.691, 6.729], [9.263, 5.832, 5.86], [9.408, 2.088, 12.632], [4.58, 7.584, 13.58], [5.436, 1.092, 12.932], [6.783, 3.056, 12.141], [10.367, 1.976, 15.042], [1.061, 4.887, 7.827], [0.574, 9.241, 13.99], [0.24, 6.236, 8.22], [2.949, 3.075, 7.215], [9.174, 3.035, 7.957], [0.988, 7.881, 5.988], [8.132, 5.556, 11.027], [2.787, 3.211, 11.008], [4.939, 6.402, 5.329], [7.831, 2.153, 5.899], [1.544, 0.616, 11.464], [0.379, 6.189, 9.809], [4.55, 7.909, 7.409], [5.23, 1.708, 10.256], [6.599, 3.22, 7.957], [0.977, 0.293, 7.871], [2.572, 4.368, 8.09], [8.441, 2.891, 11.696], [0.091, 10.156, 9.135], [10.449, 7.399, 10.789], [7.181, 9.134, 10.477], [10.41, 6.859, 5.267], [5.252, 8.206, 12.223], [3.802, 6.824, 6.444], [7.777, 4.901, 9.568], [9.294, 2.764, 6.333], [8.157, 2.368, 10.176], [5.089, 1.95, 6.061], [5.65, 8.552, 10.714], [2.839, 4.067, 9.647], [7.906, 3.385, 8.934], [2.63, 1.605, 10.76], [3.947, 0.714, 7.962], [10.259, 4.368, 14.076], [9.305, 6.053, 7.484], [0.326, 0.649, 10.386], [6.349, 5.993, 7.439], [9.057, 4.395, 11.666], [5.357, 2.211, 11.773], [7.565, 9.588, 8.933], [6.233, 4.165, 5.502], [0.813, 7.414, 12.142], [6.339, 5.727, 5.832], [6.504, 0.295, 8.707], [4.987, 0.484, 9.213], [1.63, 8.584, 12.951], [2.498, 0.951, 5.817], [7.126, 8.416, 7.914], [6.422, 2.822, 6.37], [9.533, 4.225, 5.607], [8.875, 7.002, 11.048], [5.607, 7.229, 9.74], [4.192, 3.364, 11.814], [4.611, 9.646, 10.064], [5.906, 7.376, 8.144], [5.24, 4.071, 18.363], [8.95, 8.943, 18.125], [2.208, 3.115, 14.481], [8.725, 7.264, 22.304], [5.002, 7.477, 18.809], [1.722, 8.519, 20.72], [3.166, 7.318, 18.672], [1.725, 0.544, 20.914], [3.474, 9.931, 21.203], [5.224, 8.519, 20.722], [9.3, 3.788, 15.809], [10.477, 6.115, 22.728], [3.474, 3.308, 22.675], [8.724, 5.792, 20.918], [10.474, 8.554, 22.676], [5.223, 3.268, 20.718], [6.97, 3.307, 22.674], [6.974, 8.557, 22.679], [3.476, 0.868, 22.728], [4.794, 3.55, 16.684], [6.106, 2.066, 18.591], [10.496, 4.812, 19.188], [3.474, 4.68, 21.203], [10.474, 9.929, 21.206], [5.566, 6.032, 17.587], [10.148, 7.325, 18.378], [10.475, 3.306, 22.673], [6.973, 0.867, 22.733], [1.725, 3.269, 20.718], [3.341, 4.389, 19.059], [0.531, 4.137, 16.774], [3.475, 6.117, 22.731], [0.241, 1.939, 18.824], [8.723, 8.519, 20.722], [5.226, 0.543, 20.914], [9.886, 0.04, 14.95], [4.697, 5.922, 13.468], [5.223, 5.794, 20.915], [10.498, 9.81, 19.203], [6.974, 9.93, 21.208], [5.42, 7.993, 14.896], [1.726, 7.264, 22.302], [5.258, 0.311, 17.911], [6.877, 5.882, 14.796], [6.759, 7.333, 16.273], [8.723, 0.543, 20.919], [8.46, 5.473, 16.651], [5.225, 2.015, 22.302], [5.536, 8.838, 17.484], [8.724, 2.015, 22.303], [5.224, 7.265, 22.304], [6.973, 6.118, 22.728], [5.142, 0.963, 16.041], [6.445, 1.645, 14.6], [7.959, 0.423, 14.699], [10.475, 0.867, 22.729], [1.725, 2.016, 22.302], [8.312, 8.604, 16.249], [8.525, 2.468, 17.163], [1.46, 3.52, 18.35], [6.973, 4.68, 21.203], [7.55, 3.42, 14.587], [10.475, 4.68, 21.203], [0.056, 10.197, 16.794], [7.432, 10.438, 18.81], [7.238, 4.439, 19.119], [8.093, 2.017, 18.927], [1.727, 5.794, 20.912], [8.791, 5.804, 18.519], [3.47, 8.558, 22.674], [8.723, 3.269, 20.72], [1.372, 0.452, 18.195], [5.114, 3.418, 14.2], [3.478, 10.398, 18.858], [6.857, 5.613, 12.045], [6.174, 4.77, 13.626], [1.188, 1.168, 12.927], [2.113, 9.639, 11.789], [1.385, 7.155, 19.211], [7.526, 7.434, 18.489], [1.506, 3.649, 11.914], [3.569, 2.52, 15.733], [2.391, 1.967, 17.306], [0.751, 2.968, 13.523]]}, "structure_after_r2SCAN": {"cell_angstrom": [10.5, 10.5, 28.0], "elements": "Si O O O O O O O O O Si Si O Si O O O O O Si O O Si Si Si O O Si O O O O O Si Si Si Si O O O Si O Si O O Si O Si O O O O O O O Si Si O O Si O Si Si O O Si O O O O O Si Hf Hf O Hf Hf O O O Hf O Hf O O O O O O O O O O O Hf Hf O O O O O O O O O O O Hf O O O Hf O Hf Hf O Hf O O Hf O Hf Hf O O Hf O O Hf O O Hf Hf O Hf O O O Hf O Hf O O Hf O O O W O O Mg O O Mg O W", "tags": "010010000000111110100001100110100011110101010110101010110010011000011110111212122212222222211122112221121221121212111212122211122111212111121221111111111111", "positions_angstrom": [[1.001, 0.464, 6.265], [0.204, 8.799, 9.975], [0.733, 9.462, 5.638], [10.414, 1.648, 5.924], [2.919, 8.455, 13.654], [9.079, 9.995, 8.602], [3.467, 5.588, 7.477], [7.79, 6.24, 5.277], [2.524, 7.428, 5.652], [0.857, 7.606, 7.59], [3.625, 1.691, 6.729], [9.263, 5.832, 5.86], [8.963, 1.417, 12.505], [4.493, 8.058, 13.608], [5.126, 1.257, 13.063], [6.694, 2.806, 12.153], [10.181, 2.847, 14.712], [1.061, 4.887, 7.827], [0.436, 9.661, 13.919], [0.24, 6.236, 8.22], [2.949, 3.075, 7.215], [9.174, 3.035, 7.957], [0.988, 7.881, 5.988], [8.217, 5.375, 11.269], [2.798, 3.493, 10.989], [4.939, 6.402, 5.329], [7.831, 2.153, 5.899], [1.327, 1.02, 11.495], [0.423, 6.275, 9.813], [4.55, 7.909, 7.409], [5.072, 1.63, 10.306], [6.599, 3.22, 7.957], [0.977, 0.293, 7.871], [2.572, 4.368, 8.09], [8.266, 2.559, 11.661], [0.071, 10.219, 9.16], [10.493, 7.445, 10.846], [7.186, 9.125, 10.47], [10.41, 6.859, 5.267], [5.214, 8.4, 12.194], [3.802, 6.824, 6.444], [7.852, 4.816, 9.769], [9.294, 2.764, 6.333], [8.074, 2.271, 10.097], [5.089, 1.95, 6.061], [5.642, 8.565, 10.669], [2.949, 4.271, 9.62], [7.906, 3.385, 8.934], [2.418, 1.952, 10.737], [3.947, 0.714, 7.962], [10.514, 5.256, 13.921], [9.305, 6.053, 7.484], [0.2, 0.821, 10.343], [6.349, 5.993, 7.439], [8.983, 4.041, 11.871], [5.193, 2.227, 11.796], [7.565, 9.588, 8.933], [6.233, 4.165, 5.502], [0.873, 7.681, 12.171], [6.339, 5.727, 5.832], [6.504, 0.295, 8.707], [4.976, 0.452, 9.192], [1.528, 8.972, 12.964], [2.498, 0.951, 5.817], [7.126, 8.416, 7.914], [6.422, 2.822, 6.37], [9.533, 4.225, 5.607], [9.035, 6.788, 11.261], [5.635, 7.205, 9.747], [4.21, 3.498, 11.759], [4.586, 9.59, 9.967], [5.906, 7.376, 8.144], [5.4, 5.224, 18.029], [9.08, 10.028, 17.922], [2.333, 3.758, 14.48], [8.864, 8.476, 22.121], [5.148, 8.638, 18.694], [1.86, 9.73, 20.537], [3.331, 8.41, 18.551], [1.863, 1.756, 20.731], [3.612, 11.142, 21.02], [5.362, 9.73, 20.539], [9.411, 4.696, 15.653], [10.616, 7.326, 22.544], [3.612, 4.519, 22.492], [8.863, 7.004, 20.735], [10.613, 9.766, 22.493], [5.361, 4.48, 20.535], [7.109, 4.518, 22.491], [7.112, 9.769, 22.496], [3.614, 2.079, 22.545], [5.217, 4.91, 16.188], [6.133, 3.252, 18.317], [10.673, 5.962, 18.995], [3.613, 5.891, 21.02], [10.613, 11.141, 21.023], [5.722, 7.19, 17.484], [10.28, 8.454, 18.197], [10.613, 4.518, 22.49], [7.112, 2.079, 22.55], [1.863, 4.481, 20.535], [3.552, 5.517, 18.809], [0.669, 5.017, 16.571], [3.613, 7.328, 22.548], [0.468, 3.029, 18.661], [8.862, 9.73, 20.539], [5.365, 1.755, 20.731], [9.833, 0.802, 14.516], [4.618, 6.408, 13.668], [5.362, 7.005, 20.732], [10.62, 10.959, 19.007], [7.112, 11.141, 21.025], [5.355, 8.751, 14.805], [1.864, 8.476, 22.119], [5.347, 1.373, 17.876], [6.887, 6.637, 14.924], [6.845, 8.333, 16.095], [8.862, 1.754, 20.736], [8.699, 6.394, 16.532], [5.363, 3.226, 22.119], [5.695, 9.943, 17.336], [8.862, 3.227, 22.12], [5.362, 8.476, 22.121], [7.111, 7.33, 22.545], [5.151, 1.937, 16.022], [6.365, 2.155, 14.396], [7.942, 1.159, 14.953], [10.613, 2.079, 22.546], [1.864, 3.228, 22.118], [8.497, 9.47, 16.085], [8.725, 3.528, 17.159], [1.631, 4.586, 18.198], [7.111, 5.892, 21.02], [7.546, 4.065, 14.571], [10.614, 5.892, 21.02], [0.234, 11.276, 16.479], [7.447, 11.59, 18.723], [7.32, 5.542, 18.932], [8.076, 3.203, 18.839], [1.865, 7.006, 20.728], [8.955, 6.914, 18.344], [3.609, 9.77, 22.49], [8.862, 4.48, 20.536], [1.439, 1.524, 17.886], [5.097, 3.788, 14.014], [3.603, 11.41, 18.785], [6.95, 5.624, 12.348], [6.152, 5.319, 14.009], [0.915, 1.797, 12.877], [1.989, 10.103, 11.868], [1.532, 8.412, 19.006], [7.684, 8.531, 18.372], [1.618, 4.202, 11.864], [3.917, 3.483, 15.653], [2.682, 3.081, 17.249], [0.863, 3.737, 13.522]]}, "run_times": ["melt and quench of 2 cells with the learned potential PET-MAD, 64 runs (156 atoms): 2,168 to 6,032 s each on 4 vCPUs (AMD EPYC, Intel Xeon).", "r²SCAN relaxation, 128 runs (156 atoms): 76 to 901 s each on 16 vCPUs (AMD EPYC, Intel Xeon).", "HSE06 single point, 4 runs (156 atoms): 387 to 695 s each on 16 vCPUs (AMD EPYC)."]}